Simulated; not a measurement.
{"formula": "FrNbS4", "space_group": "C2/c", "property": "spin–orbit splittings at the band edges", "method": {"name": "r²SCAN with spin–orbit coupling", "program": "dft", "known_error": "In our tests on 11 semiconductors with no atom heavier than tellurium, r²SCAN's split-off energies were typically 5% under the measured ones (in Carrier and Wei, arXiv:cond-mat/0403409), while its gaps are usually too narrow, and its spin splittings have had only one test against measurement (Sakano et al., arXiv:1205.3005)."}, "notes": ["The bands, and so the gap, were made self-consistent with spin–orbit coupling, with no atom moved.", "The crystal has an inversion, which with time reversal keeps every level twofold, so no band's spins are split.", "Coordinates of k are in the reciprocal axes of the conventional cell.", "The remaining notes are on the crystal's structure and ground state.", "Nearly all the compounds of Fr from which the hull is built are copies of like elements' compounds, so a missing competing phase is likelier than usual.", "The gap in r²SCAN+rVV10 is typically 20 to 30% too narrow, by our tests."], "caution": "The crystal's structure or ground state is in some doubt; see the notes after the results.", "values": {"r²SCAN_gap_without_the_coupling_eV": 1.17, "r²SCAN_gap_with_the_coupling_eV": 1.17, "valence_top_at": "zone-boundary point k = (0, 1, 0)", "conduction_bottom_at": "zone-boundary point k = (0, 1, 0)", "valence_spin_splitting_meV": 0, "valence_spin_splitting_coefficient_α_eV_Å": 0, "conduction_spin_splitting_meV": 0, "conduction_spin_splitting_coefficient_α_eV_Å": 0}, "structure": {"cell": {"a": 8.422, "b": 14.618, "c": 6.559, "beta": 89.83}, "sites": [["Fr", "4e", 0, 0.1328, 0.25], ["Nb", "4e", 0, 0.5532, 0.25], ["S", "8f", 0.0835, 0.2989, 0.6346], ["S", "8f", 0.1937, 0.4917, 0.4677]], "relaxed_in": "r²SCAN+rVV10", "starting_structure": "a guess, made by putting other elements into another crystal's structure, with its cell estimated from like compounds, by learned potentials and a fit to DFT's volumes"}, "ground_state": {"method": "r²SCAN+rVV10", "program": "dft", "energy_above_hull_meV_per_atom": 75, "magnetic_order": "none"}, "notes_on_the_results": {"notes": ["Without the coupling, neither edge is a threefold level that lies clear of the other bands, so no split-off energy is given.", "The remaining notes are on the crystal's structure and ground state.", "Started from a learned potential's guess instead, DFT relaxes the crystal into another form, with space group C2/c and 29.96 Å³ per atom, which is 26 meV per atom lower, and which the energy above the hull doesn't count."]}, "run_times": {"this_property": ["r²SCAN single point, 2 runs (12 atoms): 21 s (24 k-points) and 50 s (90 k-points) on 4 vCPUs (Intel Xeon).", "r²SCAN single point with band energies (12 atoms, 24 k-points, bands at 69 k-points): 11 s on 16 vCPUs (Intel Xeon).", "r²SCAN single point with band energies, 2 runs (12 atoms, 24 k-points): 24 s (bands at 8 k-points) and 39 s (bands at 32 k-points) on 4 vCPUs (Intel Xeon).", "r²SCAN+SOC single point with band energies (12 atoms, 24 k-points, with a search for the band edges over many further k-points): 3.1 min on 16 vCPUs (AMD EPYC).", "Together these used 62 vCPU-minutes."]}}